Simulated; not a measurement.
{"formula": "PtSe", "space_group": "R-3m", "property": "relaxed structure and formation energy", "method": {"name": "r²SCAN+rVV10", "program": "our DFT code", "known_error": "On layered crystals in our tests, it missed measured formation enthalpies by 0.08 eV per atom and volumes by 1.9% on average. Its competing phases and elements may have used any of our builds. Put on one zero, their energies agreed within 0.13 meV per atom in nine of ten, but about one magnetic run in fifty ended in another state."}, "notes": ["A learned potential took the relaxation's first steps, and DFT finished it. No distortion of lower symmetry was looked for, except any that an order of spins or orbitals brings, so the crystal may be unstable against one.", "The values with spin–orbit coupling rest on a further run, with no atom moved. All the others leave it out. In our tests on six compounds, our DFT code and VASP differed by 0.01 eV per atom on average in the coupling's effect on the formation energy.", "The hull is built from a list of measured and predicted phases of these elements, in the same method. Most of those were relaxed by a learned potential and then loosely by DFT, which in a few left the potential's cell as it was.", "In our tests the cohesive energies of 22 transition metals missed by 0.4 eV per atom on average, and a compound carries its elements' errors in proportion.", "The states at the Fermi level are averaged over about 0.1 eV.", "The formation energy is relative to fcc Pt and trigonal Se."], "structure": {"cell": {"a": 3.743, "c": 19.433}, "sites": [["Pt", "6c", 0, 0, 0.1256], ["Se", "6c", 0, 0, 0.4007]], "relaxed_in": "r²SCAN+rVV10", "before_relaxation": {"source": "a calculated one from the Alexandria database", "space_group": "R-3m", "cell": {"a": 3.795, "c": 19.976}, "sites": [["Pt", "6c", 0, 0, 0.1263], ["Se", "6c", 0, 0, 0.4031]]}}, "values": {"formation_energy_eV_per_atom": -0.317, "energy_above_hull_meV_per_atom": 65, "cohesive_energy_eV_per_atom": 4.73, "band_gap_eV": 0.0, "states_at_fermi_level_per_eV_per_atom": 0.51, "unenhanced_sommerfeld_coefficient_mJ_per_K2_per_mol_of_atoms": 1.2, "density_g_per_cm3": 11.58, "volume_Å3_per_atom": 19.65, "magnetic_order": "none", "formation_energy_with_spin_orbit_eV_per_atom": -0.302, "band_gap_with_spin_orbit_eV": 0.0, "states_at_fermi_level_with_spin_orbit_per_eV_per_atom": 0.51, "dimensions_of_bonding": 2, "is_polar": false, "nearest_neighbours_Å": {"Pt–Se": 2.44}, "neighbours": {"Pt": "3 Se at 2.44 Å and 3 Pt at 2.69 Å", "Se": "3 Pt at 2.44 Å"}, "lowest_mixture_of_other_formulas": [{"formula": "Pt5Se4", "space_group": "P2_1/c", "share_of_atoms": 0.75, "formation_energy_eV_per_atom": -0.362, "structure_is_from": "the Materials Project"}, {"formula": "PtSe2", "space_group": "P-3m1", "share_of_atoms": 0.25, "formation_energy_eV_per_atom": -0.443, "structure_is_from": "the Materials Project"}], "energy_above_that_mixture_meV_per_atom": 65}, "notes_on_the_results": {"notes": ["Through its 3 Se, Pt shares corners with 6 Pt (Pt–Se–Pt 100°).", "The strongest bonds, judged by their lengths, form layers, and the shortest contact between those is Se–Se at 3.40 Å.", "Another structure of this formula, one built by analogy with a form of PdSe, in space group P4_2/m, lies 40 meV per atom below the crystal. That structure has a formation energy of −0.357 eV per atom and 19.6 Å³ per atom, and is listed with 16 atoms in its primitive cell. On its own mesh of k-points, that structure's gap is 0.3 eV in r²SCAN+rVV10 (a full calculation, which looks between those k-points, may find it up to 1 eV narrower, or closed).", "The relaxed crystal is itself among the listed phases, one built by analogy with a form of PtTe.", "No lower state came from starting with parallel spins."]}, "run_times": {"relaxation_and_ground_state": ["The learned potential PET-MAD, first guess at the structure, which DFT may not use (4 atoms): 12 s on 4 vCPUs (Intel Xeon).", "Our DFT code, r²SCAN+rVV10 single point, 4 runs (4 atoms): from 6 s (108 k-points, spin-polarised) to 11 s (500 k-points, spin-polarised, light settings) on 4 vCPUs (AMD EPYC), summing to 31 s.", "Our DFT code, r²SCAN+rVV10 relaxation (4 atoms, 500 k-points, 7 steps): 14 s on 4 vCPUs (AMD EPYC).", "Our DFT code, r²SCAN+rVV10 relaxation (4 atoms, 2,916 k-points, 6 steps): 13 s on 16 vCPUs (AMD EPYC).", "Our DFT code, r²SCAN+rVV10 single point with band energies (4 atoms, 578 k-points, bands at 300 k-points): 16 s on 4 vCPUs (AMD EPYC).", "Our DFT code, r²SCAN+rVV10 single point with density of states (4 atoms, 2,025 k-points): 20 s on 4 vCPUs (AMD EPYC).", "Our DFT code, r²SCAN+rVV10+SOC single point with density of states (4 atoms, 2,025 k-points): 24 s on 16 vCPUs (AMD EPYC).", "Together these used 16 vCPU-minutes."]}}